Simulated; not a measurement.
{"formula": "MgZn3Se4", "space_group": "I-42m", "property": "point defect", "of": {"defect": "Li on Zn's site", "site": ["Zn", "4d", 0, 0.5, 0.25]}, "method": {"name": "HSE06 supercell at one k-point, with the atoms held where r²SCAN left them after a search in PBEsol, and corrected for its size", "program": "VASP 6.6.1, with our DFT code for the band gap and the permittivities, and pydefect 0.10.1 for the correction", "known_error": "Only two deep acceptors' levels were checked, which were 0.06 and 0.13 eV deeper than measured; it binds localised holes less deeply than our study in r²SCAN, by up to 2 eV in the widest gaps."}, "notes": ["This Li has no valence electron left to give once the defect's charge is −1, so at +1 the further holes are on the host's atoms, some of which may have formed a new bond. Only the nearest neighbours are listed, so longer bonds may be left out.", "The remaining notes are on the crystal's structure and ground state.", "The gap in r²SCAN is typically 20 to 30% too narrow, by our tests."], "caution": "Some of these results are doubtful; see the notes after them.", "values": {"host_band_gap_eV": 2.68, "stable_charges": [1, -1], "further_charges_may_be_stable": true, "transition_levels": [{"charges": "+1/-1", "above_valence_band_eV": 0.07, "below_conduction_band_eV": 2.61}]}, "structure": {"cell": {"a": 5.739, "c": 11.464}, "sites": [["Mg", "2a", 0, 0, 0], ["Zn", "2b", 0, 0, 0.5], ["Zn", "4d", 0, 0.5, 0.25], ["Se", "8i", 0.2422, 0.2422, 0.3718]], "relaxed_in": "r²SCAN", "starting_structure": "a calculated one from the Alexandria database"}, "ground_state": {"method": "r²SCAN", "program": "our DFT code", "energy_above_hull_meV_per_atom": 11, "magnetic_order": "none"}, "notes_on_the_results": {"notes": ["Charges from +1 to −1 were calculated, in a supercell of 48 atoms whose images lie 10.7 Å apart. There, at one mean-value k-point, away from Γ, VASP relaxed nine defect structures with PBEsol, and then, with r²SCAN, the best at each charge that the defect held. A relaxation stops, often at its first step in the second functional, once it is predicted to gain under 4 meV more in the first or 8 meV in the second, and that gain is counted. One that runs out of steps may have up to 50 meV left. The size correction (after Kumagai and Oba) uses a static permittivity of 8.7. Of two sites it is on the one that is lowest at a charge of −1, by 0.06 eV in PBEsol. Its other charges were started only there, and on another site its levels may differ.", "VASP then ran HSE06 on three of the defect's structures and on the perfect cell, with the atoms held. Those are the states that were stable in r²SCAN or might become so, and the hybrid hasn't tested any other charge. The valence-band top is the perfect cell's highest level, moved by r²SCAN's step from its k-point to the true top, and the gap of 2.7 eV is HSE06's by our DFT code.", "As the Fermi level rises through the gap, the defect's charge goes from +1 to −1. (+1/−1) lies 0.07 eV above the valence-band top and 2.61 eV below the conduction-band bottom. It takes more than one electron at once, but there the charge 0 lies 0.04 eV higher, so near that a negative U isn't shown.", "Counting from the valence-band top, the study from r²SCAN's energies, in the same gap, has (0/−1) at 0.22 eV. That study's energy at a charge of 0 isn't plain r²SCAN's, whose self-interaction tends to spread a carrier. The trapped hole's energy is taken from its orbital, as calculated in the same structure without that carrier.", "At a charge of −1, it has 4 Se at 2.50 Å, where Zn had 4 Se at 2.46 Å. At a charge of +1, it has 4 Se at 2.36 to 2.56 Å, where Zn had 4 Se at 2.46 Å, and lies 0.6 Å off the site, and one Se atom has moved 1.0 Å off its site.", "No starting structure put a second hole into the first one's distortion, so a state with two may lie lower than any here, which would deepen its level or add one.", "The level (+1/−1) lies so near the valence-band top that the charge +1 may not be stable. HSE06 often makes so wide a gap too narrow, by a few tenths of an eV or, in the widest, by over 2 eV, so levels may lie further from one edge or both than is given, and one just inside the true gap may be missed."]}, "run_times": {"this_property": ["Our DFT code, r²SCAN single point (8 atoms, 75 k-points): 8 s on 4 vCPUs (Intel Xeon 6975P-C).", "Our DFT code, HSE06 single point with band energies (8 atoms, 75 k-points, bands at 1 k-point): 45 s on 16 vCPUs (Intel Xeon).", "Our DFT code, r²SCAN single point with band energies (8 atoms, 5×5×5 k-mesh, bands at 4 k-points): 6 s on 4 vCPUs (Intel Xeon 6975P-C).", "Our DFT code, r²SCAN DFPT Γ-point phonons, permittivity and Born charges with their ground state (8 atoms, 75 k-points, further k-points of its own for the field's response): 2.3 min on 4 vCPUs (Intel Xeon Platinum 8488C).", "pydefect, finite-size charge corrections, 13 runs: 2 s each on 4 vCPUs, summing to 26 s.", "Its runs, timed or not, include those on the perfect crystal, and the semilocal search for the defect's structures."]}}